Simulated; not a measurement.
{"what": "Modifying a surface, as before an etch: added Cl, on bare Ge(111), with adatoms and rest atoms (2×2)", "coverage": "4 Cl atoms in the cell, which is 2.4 per nm², or 1/3 for each (1×1) cell of the unreconstructed face", "series": "The coverage changes, through 2, 4, 6, 8, 12, 16, 18 and 24 in the cell.", "method": "Plane-wave PAW DFT in our DFT code, with a smooth cutoff centred on 570 eV, a Γ-centred 3×3 mesh, a dipole correction, and Gaussian smearing of 0.02 eV, extrapolated to zero. Slabs and gases were relaxed in r²SCAN+rVV10. RPBE, rev-vdW-DF2 and HSE06 are single points on the r²SCAN+rVV10 structures and lattice, and of those only rev-vdW-DF2 has dispersion. The cell keeps the untreated lattice, so a modified layer can be strained. Energies have no zero-point, thermal or spin–orbit terms, and none is a barrier. Each slab's energy had a search for lower electronic states, spin-polarised ones included (a lighter one in HSE06). Each gas is the lowest of a few shapes, in each functional's own lowest spin, which needn't be the measured ground state.", "starting_surface": "Ge₇₅H₁₂, over 166.3 Å². The slab was cut from the bulk crystal, with 3 bilayers, adatoms on T4 sites and an H-capped back. The lowest bilayer and its H are held. The (2×2) pattern is a model of the real face's larger c(2×8) reconstruction.", "search": "Basin hopping with short anneals, on the learned potentials PET-MAD-XS and PET-MAD-S (1.6), which have no spin, tried 4,320 structures, with the added atoms on the surface, in its bonds and beneath it. From the lowest, 400 more were tried on another learned potential. The lowest structures on like materials and at a neighbouring coverage (after a further search) were also tried here, first on a learned potential. The structure shown was missed by this coverage's own search, and found by a further search from a neighbouring coverage's lowest. The surface's own atoms could move, but none was added or lost. A structure didn't count if a molecule had come off, if two like added atoms had bonded, if one lay among the held atoms, or if it stood over 6 Å above the starting top. DFT calculated 21 of them and relaxed 21, with PET-MAD-S choosing the optimiser's steps. The lowest in this cell needn't be the real surface's form, nor one that it can reach.", "known_errors": "This kind's check against measurements passed for structures, and missed for energies and levels. In r²SCAN+rVV10, 25 bond lengths of adatoms on metals, Si and Ge were off by a mean 1.3% (0.03 Å), and the commonest site was right in all 30 layers, though for I on Ni(100) the lowest structure was a rebuilt one, and not the measured overlayer. It overbound H, O, Cl and I on metals by a mean 12% of the bond to the free atom (0.41 eV in 14 cases, against a mark of 8%), and by 28% in the four with a halogen. On those 14, rev-vdW-DF2 erred by 12% and RPBE by 5%. They take the lowest calculated coverage, which can be below the measured one. In r²SCAN+rVV10, eight changes of a work function, ionisation energy or electron affinity were off by a mean 38% (0.51 eV, against a mark of 25%), and 11 of 12 measured signs were right. The largest error was 87% (2.6 eV), for O on diamond, where the search found a rebuilt layer that the real surface needn't have. No binding energy was checked on a semiconductor. Against nine measured enthalpies of reactions among main-group gases, the bare electronic energies were off by a mean 2% (0.16 eV) in r²SCAN+rVV10, 8% in RPBE, 5% in rev-vdW-DF2 and 2% in HSE06. Against four of tungsten's fluorides, which also lack spin–orbit coupling, r²SCAN+rVV10 overbound by a mean 7% (0.9 eV). Removal energies haven't been checked against measurements, and aren't etch rates. They can jump by several eV between coverages, with how well the hole heals. Of about 1,600 whose remaining atoms another calculation also reached, a fifth were over 10% lower with the rest in its lowest known form. RPBE's removal energies can be far below the others'. In one test each on Si, TiN and HfO₂, relaxing the slabs in RPBE at its own volume raised them by 1, 5 and 19% (up to 0.65 eV), which closed under a fifth of that difference. A second search, twice as hard and from another seed, ended over 0.05 eV a cell above or below the first in 3 of 78 plain overlayers, and in 33 of 76 rebuilt layers. Those 33 differed by a median 3% of the mean reaction energy (0.04 eV), and four by over 10%. On the same structures and one k-point, VASP differed from our DFT code by a mean 0.7% in both 173 reaction energies (0.01 eV) and 100 removal energies (0.03 eV). Lower structures can still have been missed. A rebuilt layer's shift of levels depends on the structure that its search ended in, which all the methods share. In 76 such layers a second search moved it by a mean 22% (0.24 eV) in r²SCAN+rVV10, and by up to 2 eV, with a change of sign. It moved 78 plain overlayers' shifts by a mean 4%, and seven of those by 0.05 to 0.5 eV.", "doubts": ["Some of these results are doubtful; see the notes after them."], "lowest_structure_in_r²SCAN+rVV10": "Back bonds broken in the cell: 6. Added atoms that lie beneath a neighbour: 0. Atoms other than H, N, O, S and halogens that lie over 1.2 Å from the starting places that they best match: 2 Ge (up to 4.0 Å). New bonds among the surface's own atoms: 4 Ge–Ge.", "reaction_energies_eV (negative is downhill)": [{"reaction": "1/2 Cl₂(g) → Cl(surface)", "mean_from_the_starting_surface": {"r²SCAN+rVV10": -2.26, "RPBE": -1.77, "rev-vdW-DF2": -2.01, "HSE06": -2.1}, "methods_on_its_sign": "they agree", "mean_from_2_to_4_in_the_cell": {"r²SCAN+rVV10": -2.24, "RPBE": -1.77, "rev-vdW-DF2": -2.03, "HSE06": -2.09}}, {"reaction": "Cl(g) → Cl(surface)", "mean_from_the_starting_surface": {"r²SCAN+rVV10": -3.57, "RPBE": -3.06, "rev-vdW-DF2": -3.43, "HSE06": -3.41}, "methods_on_its_sign": "they agree"}, {"reaction": "HCl(g) → Cl(surface) + 1/2 H₂(g)", "mean_from_the_starting_surface": {"r²SCAN+rVV10": -1.3, "RPBE": -0.86, "rev-vdW-DF2": -1.15, "HSE06": -1.12}, "methods_on_its_sign": "they agree"}], "taking_off_an_atom": {"about": "The energy to take one atom of the surface into the gas, alone or with ligands from within 5 Å. PET-MAD-S ranked up to 12 unlike atoms that have enough within that reach, mostly with only their own and the nearest others, and DFT relaxed what the easiest of those left behind. That had no further search, so each value is an upper bound on its reaction's energy in this cell. A lone atom was taken from a modified site. Bonds and moves are net changes, since a like atom can drop into the hole. Only these products were tried.", "from_the_starting_surface": [{"leaves_as": "Ge(g)", "its_unpaired_electrons_in_r²SCAN+rVV10": 2, "energy_eV": {"r²SCAN+rVV10": 4.41, "RPBE": 3.93, "rev-vdW-DF2": 4.42, "HSE06": 4.14}, "methods_on_the_sign": "they agree", "bonds_cut": {"Ge–Ge": 4}, "atoms_tried": 5, "largest_move_of_the_rest_Å": 0.51}]}, "the_modified_layer": {"about": "All in r²SCAN+rVV10, as means over each group. For the surface's own atoms, two numbers are the values before and after the modification. Bonds are judged by distance. A back bond joins two of the starting surface's atoms, other than H and terminal groups, and counts as broken once it's 25% longer or another atom has gone into it. ICOHP (more negative for a stronger covalent bond, and not a bond energy) and the bond order ICOBI come from our DFT code's own, still provisional projection, and compare only between bonds of the same elements. Bader's charges are left out where their basins are in doubt. Löwdin's depend on the projection, and show only trends.", "added_atoms": [{"atoms": "3 Cl, bonded to 1 Ge", "height_over_those_Å": 2.19, "Bader_charge_e": -0.57, "Löwdin_charge_e": -0.25, "Cl–Ge": {"length_Å": 2.202, "ICOHP_eV": -5.79, "ICOBI": 0.83}}, {"atoms": "1 Cl, bonded to 2 Ge", "height_over_those_Å": 1.05, "Bader_charge_e": -0.56, "Löwdin_charge_e": -0.16, "Cl–Ge": {"length_Å": 2.464, "range_Å": [2.33, 2.6], "ICOHP_eV": -3.36, "ICOBI": 0.55}}], "lowest_and_highest_added_atom_over_the_starting_top_Å": [0.69, 0.84], "mean_distance_to_the_nearest_like_added_atom_Å": {"Cl": 4.32}, "the_surface's_atoms": [{"atoms": "5 Ge, bonded to 1 Cl of the added atoms", "rise_Å": 0.04, "Bader_charge_e": [0.01, 0.44], "change_of_Löwdin_charge_e": 0.26, "back_bonds_an_atom": {"before": 3.8, "kept": 2.6, "broken": 1.2, "new": {"Ge": 0.2}}, "kept_back_bonds": {"to": "Ge", "length_Å": [2.505, 2.476], "ICOHP_eV": [-4.69, -5.06], "ICOBI": [0.85, 0.86]}}], "broken_back_bonds_in_the_cell": 6, "the_cell's_net_and_summed_absolute_moments_μB": {"after": [0.0, 1.4]}}, "levels_eV": {"about": "The edges are the highest filled and lowest empty levels on the mesh, from the vacuum over the top face. The whole slab's are often states of its untreated back, so the upper half's take only levels with a third or more of their weight above about the starting slab's middle, and can jump by 1 eV or more as a level crosses that share. They are a thin slab's, which may be surface states, and aren't the bulk's ionisation energy or electron affinity.", "edges": {"r²SCAN+rVV10": {"before": {"whole_slab": [-4.66, -4.32], "upper_half": [-4.66, -4.32]}, "after": {"whole_slab": [-5.02, -4.73], "upper_half": [-5.02, -4.73]}}, "HSE06": {"before": {"whole_slab": [-4.73, -4.1], "upper_half": [-4.73, -4.1]}, "after": {"whole_slab": [-5.12, -4.58], "upper_half": [-5.12, -4.58]}}}, "rise_of_the_vacuum_level_over_the_held_atoms'_potential": {"r²SCAN+rVV10": 0.31, "RPBE": 0.35, "rev-vdW-DF2": 0.32, "HSE06": 0.37}}, "other_structures": {"others_that_r²SCAN+rVV10_relaxed_to_within_0.01_to_0.2_eV_a_cell": 3, "some_with_other_sites_or_bonds (which needn't be the next lowest)": [{"r²SCAN+rVV10_energy_above_this_one_eV_a_cell": 0.13, "added_atoms": "3 Cl bonded to 1 Ge; 1 Cl bonded to 2 Ge. Broken bonds of the surface's own: 4."}, {"r²SCAN+rVV10_energy_above_this_one_eV_a_cell": 0.17, "added_atoms": "3 Cl bonded to 1 Ge; 1 Cl bonded to 2 Ge. Broken bonds of the surface's own: 2."}, {"r²SCAN+rVV10_energy_above_this_one_eV_a_cell": 0.4, "added_atoms": "3 Cl bonded to 2 Ge; 1 Cl bonded to 1 Ge. Broken bonds of the surface's own: 5."}]}, "structure": {"about": "Relaxed in r²SCAN+rVV10, in Cartesian Å, and without its 60 deepest atoms.", "cell": [[13.856, 0.0, 0.0], [-6.928, 12.0, 0.0], [0.0, 0.0, 30.0]], "added": ["Cl 3.50 1.94 13.05", "Cl -0.07 4.00 13.05", "Cl 3.66 6.33 12.99", "Cl 6.55 11.35 12.89"], "others": ["Ge 5.25 9.10 13.03", "Ge -1.16 10.00 12.52", "Ge 9.24 3.99 12.52", "Ge 3.66 9.92 11.05", "Ge 6.76 8.13 11.05", "Ge -0.09 8.14 10.95", "Ge 7.09 3.99 10.95", "Ge -3.28 9.92 10.94", "Ge 10.23 2.12 10.94", "Ge 10.24 5.80 10.91", "Ge -0.10 11.77 10.91", "Ge 3.51 1.98 10.86", "Ge -0.04 4.03 10.86", "Ge 3.49 6.05 10.79", "Ge 6.88 11.91 10.65", "Ge 2.31 11.91 10.33", "Ge 9.16 7.96 10.33", "Ge 5.87 1.95 10.20", "Ge -1.25 6.06 10.20", "Ge 12.59 2.02 10.16", "Ge -4.55 11.91 10.16", "Ge 2.31 4.00 10.14", "Ge 5.86 6.02 10.13", "Ge 2.28 8.09 10.13", "Ge 5.74 9.94 9.78", "Ge -1.18 9.93 9.68", "Ge 9.18 3.95 9.68"]}, "notes_on_the_results": {"doubts": ["In r²SCAN+rVV10 the program warned of: unconfirmed state.", "In RPBE the program warned of: unconfirmed state.", "In rev-vdW-DF2 the program warned of: unconfirmed state."]}, "run_times": ["r²SCAN+rVV10 relaxation of the starting surface in our DFT code, with other functionals' single points (87 atoms): 3,707 s on 16 vCPUs (Intel Xeon Platinum 8375C).", "r²SCAN+rVV10 relaxations of a gas in our DFT code, with other functionals' single points, 7 runs (1 to 3 atoms): 29 to 471 s each on 8 vCPUs (AMD EPYC).", "relaxations with the treatment undone, on the learned potential PET-MAD-S (1.6): 42 s on 16 vCPUs (AMD EPYC 9755).", "r²SCAN+rVV10 relaxations of the surfaces that products leave behind, in our DFT code, with other functionals' single points, 2 runs (86 to 89 atoms): 8,936 to 24,408 s each on 32 vCPUs (AMD EPYC 9755).", "HSE06 single points in our DFT code, from r²SCAN+rVV10's states, 2 runs (87 to 89 atoms): 128 to 226 s each on one H100.", "basin hopping on the learned potentials PET-MAD-XS and PET-MAD-S (1.6), 3 runs (91 atoms): 745 to 973 s each on 16 vCPUs (AMD EPYC, Intel Xeon).", "random changes to structures, with no calculation, 2 runs: 8 to 11 s each on 4 vCPUs (Intel Xeon).", "relaxations with a learned potential, and not DFT, 4 runs (91 atoms): 1 to 16 s each on one shared H100.", "r²SCAN+rVV10 relaxations of a coverage's candidates in our DFT code, with other functionals' single points, 2 runs (91 atoms): 6,940 to 11,983 s each on 32 vCPUs (AMD EPYC 9755, Intel Xeon 6975P-C)."]}